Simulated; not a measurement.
{"formula": "Dy2GeBr2", "space_group": "P-3m1", "property": "effective masses", "method": {"name": "r²SCAN+rVV10 without spin–orbit coupling or phonons, as the bare bands' conductivity masses, averaged over each edge's carriers at 300 K", "program": "Our DFT code and BoltzTraP2 26.3.1"}, "notes": ["A carrier's mass is the harmonic mean over directions.", "The distance to the next band is the least at one k-point, among the states within 0.1 eV of the edge.", "Real 4f levels, which are left out, can lie within the gap, and then take the place of a band edge.", "Spin–orbit coupling splits a degenerate valence top, and can make the holes' density-of-states mass lighter.", "The remaining notes are on the crystal's structure and ground state.", "Dy is calculated as trivalent, with its 4f electrons held in the core, so their moment and levels are left out. Its PAW file is pslibrary's, regenerated with an added f projector that was set by agreement with VASP.", "Dy is really divalent in salts such as its diiodide, but is held trivalent here. So this crystal may really lie above a mixture that holds Dy²⁺."], "caution": "Some of these results are doubtful; see the notes after them.", "structure": {"cell": {"a": 4.102, "c": 9.773}, "sites": [["Dy", "2d", "1/3", "2/3", 0.162], ["Ge", "1a", 0, 0, 0], ["Br", "2d", "1/3", "2/3", 0.6596]], "relaxed_in": "r²SCAN+rVV10", "starting_structure": "a calculated one, made by putting other elements into a structure from the Materials Project or the Crystallography Open Database and relaxing it with the learned potential PET-OMat"}, "values": {"electron_mass_mₑ": 0.29, "electron_masses_by_direction_mₑ": {"in the ab plane": 0.21, "along c": 1.1}, "electron_density_of_states_mass_mₑ": 1.0, "effective_density_of_conduction_states_at_300_K_per_cm3": 2.6e+19, "conduction_bottom_at": "M", "distance_to_the_next_conduction_band_eV": 2.51, "hole_mass_mₑ": 1.0, "hole_masses_by_direction_mₑ": {"in the ab plane": 0.71, "along c": 16}, "hole_density_of_states_mass_mₑ": 2.3, "effective_density_of_valence_states_at_300_K_per_cm3": 8.9e+19, "valence_top_at": "Γ", "distance_to_the_next_valence_band_eV": 0.0}, "ground_state": {"method": "r²SCAN+rVV10", "program": "our DFT code", "energy_above_hull_meV_per_atom": 0, "magnetic_order_without_4f_moments": "none"}, "notes_on_the_results": {"notes": ["Two bands meet at the valence top, to within 5 meV.", "The gap of these bands, 0.22 eV, is well under HSE06's, 0.41, so a light band's mass is probably too light.", "The remaining notes are on the crystal's structure and ground state.", "In r²SCAN+rVV10, a gap as narrow as this crystal's is often half the real one, or less."], "on_the_method": {"known_error": "These bands' gap is far from HSE06's, which our tests don't cover, and a light band's mass can then be off by a factor of two or more."}}, "run_times": {"this_property": ["Our DFT code, r²SCAN+rVV10 single point with band energies (5 atoms, 243 k-points, bands at 54 k-points): 10 s on 4 vCPUs (Intel Xeon).", "Our DFT code, r²SCAN+rVV10 single point with band energies, 5 runs (5 atoms, 243 k-points): from 5 s (bands at 255 k-points) to 7 s (bands at 320 k-points) on 16 vCPUs (Intel Xeon), summing to 30 s.", "BoltzTraP2, band interpolation and Boltzmann transport (5 atoms, 3 bands, 732 irreducible k-points): 35 s on 4 vCPUs (AMD EPYC).", "Together these used 11 vCPU-minutes."]}}